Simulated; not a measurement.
{"formula": "HfCuGe", "space_group": "Pnma", "property": "optical response and colour of a metal", "method": {"name": "r²SCAN", "program": "dft", "known_error": "In our tests on 21 metals, its reflectance near 633 nm missed the measured one by 4 percentage points in the median, but by 19 to 28 in copper, TiN and AuAl₂, and in an earlier test by 38 in VN."}, "notes": ["The spectrum is that of independent particles, without local fields or spin–orbit coupling. The free electrons' damping isn't calculated, but taken as 0.1 eV. The transitions between bands are smeared by 0.1 eV, and their lifetimes, which would smooth peaks and dips, are left out.", "A reflectance is a flat surface's at normal incidence, and the colour is that of its mirror reflection in daylight. They and ε are means over polarisations. The film is free-standing and has that mean ε, and the sunlight is AM1.5G. The sphere is far smaller than the wavelength, and a value for a range is a mean over photon energy. The dip is the lowest clear local minimum from 390 to 750 nm, and its place is only rough.", "r²SCAN puts the filled d bands of Cu too high, so any transitions from them begin too low, in a true metal by some tenths of an eV.", "The lowest plasmon is taken as the first energy at which ε₁ rises through zero with an ε₂ under 2, or under 5 if that zero is sharp. The strongest peak of energy loss can lie far higher. Over 8 eV ε₁ often grazes zero, so the plasmon can be many eV wide, and another zero could have counted. Its energy hasn't been tested against measurement.", "The remaining notes are on the crystal's structure and ground state.", "A real form can lie above another if it is made at high pressure or temperature. DFT can also misrank two forms, as r²SCAN puts rutile above anatase, and hcp Co above bcc."], "caution": "The crystal's structure or ground state is in some doubt; see the notes after the results.", "structure": {"cell": {"a": 6.477, "b": 3.944, "c": 7.374}, "sites": [["Hf", "4c", 0.0113, 0.25, 0.1928], ["Cu", "4c", 0.1697, 0.25, 0.5776], ["Ge", "4c", 0.2776, 0.25, 0.8977]], "relaxed_in": "r²SCAN", "starting_structure": "a calculated one from the Materials Project"}, "values": {"unscreened_plasma_energy_of_free_electrons_eV": 3.28, "least_unscreened_plasma_energy_over_polarisations_eV": 2.96, "polarisation_of_plasmon_and_onset": "along a", "lowest_plasmon_eV": 18.13, "interband_onset_eV": null, "reflectance_percent": {"450 nm": 45, "550 nm": 51, "633 nm": 48, "650 nm": 47}, "permittivity_at_633_nm": {"ε1": 8.6, "ε2": 19}, "dip_in_reflectance": {"wavelength_nm": 680, "reflectance_percent": 47}, "interband_ε2": {"0.5 eV": 37, "0.75 eV": 32, "1 eV": 27, "1.25 eV": 22, "1.5 eV": 19, "2 eV": 19, "3 eV": 14, "5 eV": 12}, "colour_CIELAB": {"L*": 76, "a*": -4, "b*": 4, "C*": 5}, "sunlight_absorbed_by_an_opaque_piece_percent": 49, "daylight_through_a_10_nm_film_percent": 22, "width_of_hyperbolic_range_eV": 0.0, "absorption_of_a_small_sphere_in_water_um2_per_um3": {"400 to 700 nm": 13, "700 to 1350 nm": 5.6}, "mean_interband_ε2_from_800_to_2500_nm": 27}, "ground_state": {"method": "r²SCAN", "program": "dft", "energy_above_hull_meV_per_atom": 16, "magnetic_order": "none"}, "notes_on_the_results": {"notes": ["The free electrons' plasma energy is 3.28 eV (3.8 along a, 3.0 along b and 3.0 along c). The plasmon is given for light polarised along a, where the crystal conducts best. That polarisation's ε₁ first rises through zero at 0.81 eV, but with an ε₂ of 28 that is too damped to count as a plasmon. The lowest zero that is sharp, or has little loss, is the plasmon at 18.13 eV.", "For light polarised along a, the ε₂ of the transitions between bands is already over 1 at 0.3 eV, the lowest energy that is looked at, so no onset is given. A clear window, in which it stays under 1 just above the plasmon, is looked for only where the plasmon lies under 5 eV.", "At 633 nm, depending on the polarisation, it reflects 49% along a, 43% along b and 50% along c, a contrast of 7 points.", "The absorption of a small sphere of it in water has no strong, clear peak between 0.5 and 5 eV, but rises to 39 μm² per μm³ by 5 eV. The sphere's plasmon needs ε₁ near −3.5 and a small ε₂.", "From 5.11 eV to 5.69 eV, ε₁ is negative for one polarisation and positive for another, and that is the widest of several such stretches. But to count as hyperbolic it has to be larger in size than ε₂ in both, and no such range is 0.05 eV wide. Within that stretch it comes nearest at 5.48 eV, where ε is −0.06 + 11i along a, 0.24 + 11i along b and −3.0 + 11i along c.", "The remaining notes are on the crystal's structure and ground state.", "The crystal lies 16 meV per atom above another structure of this formula, one from the Materials Project in space group I4/mmm."]}, "run_times": {"this_property": ["r²SCAN single point with independent-particle optics (12 atoms, 320 k-points, 77 empty bands): 64 min on 4 vCPUs (AMD EPYC)."]}}